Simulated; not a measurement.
{"material": "amorphous Zn₄₂Sn₃₁Ga₂₂In₅ oxide", "nominal_atomic_percent": {"Ga": 9.0, "In": 2.04, "O": 59.1, "Sn": 12.68, "Zn": 17.18}, "how_its_cells_were_made": "The learned potential PET-MAD-S 1.6 cooled 6 melts of about 99 atoms (starting temperature 3400 to 4000 K) at 76 to 87 K/ps, with its pressure corrected to DFT's, to 45% of their starting temperature, and then to 300 K in a few ps. VASP, in r²SCAN+rVV10 without spin, then relaxed each glass's atoms and volume at 0 K. Springs kept the hot anions from pairing. So fast a quench leaves more disorder than a real glass has, and the composition may really crystallise or unmix.", "cell": "Number 2 of 6. One cell's values scatter about the glass's.", "atoms_in_the_cell": {"Ga": 10, "In": 2, "O": 59, "Sn": 12, "Zn": 17}, "structure": {"method": "A learned potential's quench, last relaxed in r²SCAN+rVV10 by our DFT code.", "cubic_cell_side_angstrom": 10.639, "positions_angstrom": {"Ga": [[2.71, 3.42, 2.48], [0.87, 3.92, 10.31], [1.47, 10.64, 4.03], [3.91, 6.02, 10.18], [8.42, 9.93, 10.48], [8.38, 6.61, 2.87], [5.22, 3.43, 0.35], [5.72, 3.28, 3.3], [5.94, 9.66, 6.31], [1.86, 9.08, 7.01]], "In": [[0.63, 1.19, 1.02], [3.6, 1.56, 6.24]], "O": [[8.84, 5.9, 4.54], [8.25, 2.04, 8.31], [8.27, 10.07, 1.71], [2.49, 4.05, 4.24], [4.47, 3.85, 2.04], [4.1, 7.09, 3.83], [5.94, 8.63, 7.75], [7.92, 3.69, 6.2], [6.84, 10.43, 9.67], [5.59, 3.53, 7.97], [0.43, 8.05, 0.82], [2.18, 10.37, 0.47], [4.6, 10.62, 5.41], [8.13, 0.93, 4.59], [8.32, 5.59, 8.34], [6.74, 0.6, 6.84], [1.47, 6.72, 6.1], [6.31, 6.32, 6.44], [10.08, 0.05, 10.24], [3.51, 8.37, 6.43], [6.7, 7.24, 2.48], [6.72, 2.41, 10.59], [7.53, 3.2, 2.78], [9.38, 8.11, 3.39], [1.4, 2.14, 9.81], [2.39, 1.65, 2.29], [1.93, 0.18, 7.77], [6.28, 8.84, 4.64], [9.25, 5.49, 1.61], [5.17, 9.39, 1.44], [0.11, 4.63, 7.02], [4.49, 1.11, 8.16], [3.83, 4.22, 10.08], [1.37, 4.1, 1.44], [6.12, 4.88, 4.23], [1.03, 8.24, 8.51], [10.28, 2.13, 6.89], [4.05, 5.37, 6.26], [1.11, 6.43, 3.57], [4.27, 1.49, 0.17], [5.45, 1.35, 2.82], [10.41, 3.48, 4.14], [9.59, 10.23, 7.51], [0.85, 5.68, 9.78], [3.18, 7.12, 0.78], [6.71, 4.88, 0.43], [3.59, 9.24, 9.35], [9.59, 2.31, 1.53], [8.6, 8.01, 9.94], [1.83, 1.42, 5.09], [1.03, 9.25, 5.29], [0.08, 0.15, 2.85], [3.15, 6.25, 8.5], [2.93, 9.84, 3.19], [5.43, 6.94, 9.57], [9.65, 3.73, 9.94], [5.19, 2.66, 5.14], [2.48, 3.1, 7.06], [9.51, 7.68, 6.54]], "Sn": [[9.14, 3.83, 7.93], [8.24, 3.62, 0.86], [6.36, 1.58, 8.76], [5.93, 4.28, 6.14], [10.57, 7.46, 4.9], [3.03, 0.67, 9.43], [3.97, 0.38, 1.87], [0.96, 3.19, 5.71], [8.67, 0.98, 6.51], [2.75, 5.96, 4.76], [4.69, 7.1, 7.48], [2.0, 8.45, 10.37]], "Zn": [[5.5, 9.05, 9.78], [3.64, 4.16, 8.09], [6.17, 0.95, 4.57], [8.22, 6.33, 6.51], [0.13, 0.81, 8.53], [8.85, 1.13, 2.84], [1.12, 6.13, 7.92], [6.05, 6.83, 4.4], [8.54, 3.92, 4.34], [0.2, 4.87, 2.8], [3.94, 8.96, 4.56], [9.58, 8.47, 8.28], [6.83, 9.24, 2.69], [7.25, 6.28, 9.77], [10.01, 6.62, 0.05], [10.11, 9.17, 2.0], [4.62, 7.61, 2.0]]}}, "density": {"method": "The volume that VASP's r²SCAN+rVV10 gave after the learned potential's quench.", "known_error": "It was 4% from the measured density (root mean square) in 45 oxide glasses and dense films.", "g_per_cm3": 6.08}, "thermal_conductivity": {"method": "Calculated by the harmonic theory of Allen and Feldman, in r²SCAN+rVV10 without spin, by our plane-wave PAW DFT code. That relaxed the cell's atoms again at its volume, to 0.003 eV/Å, and found its force constants by perturbation theory, at 500 eV and Γ. They were interpolated to 4×4×4 wavevectors, with the long-ranged forces of the Born charges. A mode's diffusivity sums its couplings to the others by the heat flux, and we gave that sum's delta function a Gaussian's standard deviation of 1 meV, which is four spacings of the lower half of the modes. The modes have Bose–Einstein statistics, and the structure is frozen at every temperature. Anharmonicity, the long free paths of sound waves, any electrons' heat and a film's interfaces are left out.", "known_error": "It usually reads low, and it failed its check on films. For about 55 bulk oxide glasses at room temperature, it gave a median 0.8 of the measured value, and 0.65 to 1.1 for eight in ten. About a quarter of those were measured as diffusivities, which we multiplied by our own heat capacities. For 19 oxide and nitride films the median was 0.8 too, but that range was 0.5 to 1.6, and it predicted the changes between one laboratory's films no better than assuming none. In–Zn and In–Ga–Zn oxides read 0.45 to 0.75, and no oxide of Hf or Zr could be checked. Other temperatures are nearly unchecked, and the cold values can be much lower still, as Si₃N₄'s was at 100 K.", "at_300_k_w_per_m_k": 0.801, "along_x_y_and_z_at_300_k_w_per_m_k": [0.822, 0.767, 0.814], "by_temperature_w_per_m_k": {"100 K": 0.452, "150 K": 0.593, "200 K": 0.689, "250 K": 0.755, "300 K": 0.801, "400 K": 0.858, "500 K": 0.889, "600 K": 0.907}}, "dielectric_response": {"method": "Perturbation theory in r²SCAN+rVV10 by our DFT code, on a shifted 2×2×2 mesh, with the ions' part from the harmonic modes at Γ. One soft mode can dominate that part in a cell.", "known_error": "These weren't themselves checked against measurements. In 356 oxide cells both constants were a median 2% above those of a method in VASP, whose static constant erred by about 25% against measured oxides. That one was 1.6 to 1.8 times too high for five of nine films with much La or Zr, and only 0.4 to 0.6 of the four highest measured constants, those of Nb₂O₅, SrTa₂O₆, LaLuO₃ and a bismuth borate.", "electronic_dielectric_constant": 4.18, "static_dielectric_constant": 16.6, "mean_born_charges_e": {"Ga": 2.96, "In": 3.31, "O": -2.05, "Sn": 3.97, "Zn": 2.2}}, "run_times": ["r²SCAN+rVV10 relaxation, perturbation theory with a field and Allen–Feldman sums in our DFT code (100 atoms): 669 s on 16 vCPUs (AMD EPYC)."]}